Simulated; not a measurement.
{"formula": "LiCuVO4", "space_group": "Imma", "property": "electric field gradients and quadrupole couplings", "method": {"name": "r²SCAN+U (U = 3 eV on Cu and 1 eV on V)", "program": "dft", "known_error": "In our tests on 74 crystals, none a known magnet or with a U, 83 quadrupole couplings lay typically 10% from the measured ones, but small ones can be far off, and in four salts with nearly degenerate d orbitals Fe's Mössbauer splittings were mostly 1.6 to 3 times too large."}, "notes": ["The gradients are for atoms at rest. Vzz is the tensor's principal value of largest size. A coupling is the size of eQVzz/h, for the isotope's tabulated quadrupole moment Q (Stone, IAEA, INDC(NDS)-0833, 2021). A site's number counts its element's sites in the structure's order.", "The remaining notes are on the crystal's structure and ground state.", "In our tests on ten oxides and oxychlorides of divalent Cu, the gap in r²SCAN with a U missed measured ones by 0.4 eV on average, and was from 1.0 too narrow to 0.4 too wide.", "r²SCAN+U can choose the wrong magnetic order, or give one to a crystal that really has none."], "caution": "The crystal's structure or ground state is in some doubt; see the notes after the results.", "values": {"sites": {"Li": {"Vzz_1e21_V_per_m2": 0.145, "asymmetry": 0.2, "isotope": "7Li", "quadrupole_coupling_size_MHz": 0.14, "highest_NQR_line_MHz": 0.07}, "Cu": {"Vzz_1e21_V_per_m2": -17.9, "asymmetry": 0.01, "Vzz_axis": "along c", "isotope": "63Cu", "quadrupole_coupling_size_MHz": 95.1, "highest_NQR_line_MHz": 47.6}, "V": {"Vzz_1e21_V_per_m2": -1.34, "asymmetry": 0.39, "isotope": "51V", "quadrupole_coupling_size_MHz": 1.69, "highest_NQR_line_MHz": 0.356}, "O1": {"Vzz_1e21_V_per_m2": 2.32, "asymmetry": 0.6, "isotope": "17O", "quadrupole_coupling_size_MHz": 1.43, "highest_NQR_line_MHz": 0.406}, "O2": {"Vzz_1e21_V_per_m2": -4.12, "asymmetry": 0.77, "isotope": "17O", "quadrupole_coupling_size_MHz": 2.55, "highest_NQR_line_MHz": 0.701}}}, "structure": {"cell": {"a": 5.647, "b": 5.76, "c": 8.74}, "sites": [["Li", "4c", 0.25, 0.25, 0.25], ["Cu", "4a", 0, 0, 0], ["V", "4e", 0, 0.25, 0.6167], ["O", "8h", 0, 0.0142, 0.7273], ["O", "8i", 0.2378, 0.25, -0.0008]], "relaxed_in": "r²SCAN+U (U = 3 eV on Cu and 1 eV on V)", "starting_structure": "a measured one from the Crystallography Open Database"}, "ground_state": {"method": "r²SCAN+U", "program": "dft", "energy_above_hull_meV_per_atom": 1, "magnetic_order": "antiferromagnetic"}, "notes_on_the_results": {"notes": ["Among the atoms of Cu, Vzz lies along 2 different directions.", "By Löwdin's projections, Cu's d orbitals hold 9.25 electrons, and dxy + dx²−y² − (dxz + dyz)/2 − dz² is −0.66, with z along the axis of Vzz. These counts move charge from anions to cations, so they compare only between sites with like neighbours, and to about 0.03 electron. A positive imbalance makes Vzz more positive, but uneven p orbitals, which aren't counted, often outweigh it.", "The gradients are those of the magnetic state, whose order, uneven filling of the orbitals or slight distortion can give a site a gradient or an asymmetry that the structure's symmetry forbids. Where it makes a site's atoms differ, the largest is given. Vzz runs from −1.34 to −1.30 at V. An NQR line leaves out the hyperfine field of that order, which would split it.", "The remaining notes are on the crystal's structure and ground state.", "Learned potentials relaxed some other structures of this formula and put them higher, and DFT didn't calculate them, so one may still be lower.", "The electrons with a U may settle in several states, and this is the lowest that a search found in this cell."]}, "run_times": {"this_property": ["r²SCAN+U single point with electric field gradients (28 atoms, 160 k-points, spin-polarised): 63 s on 16 vCPUs (AMD EPYC).", "r²SCAN+U single point (28 atoms, 160 k-points, spin-polarised): 2.2 min on 16 vCPUs (AMD EPYC).", "Together these used 52 vCPU-minutes."]}}